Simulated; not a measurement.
{"formula": "Tl2Zn(H2P2O7)2·2H2O", "space_group": "P-1", "property": "effective masses", "method": {"name": "r²SCAN without spin–orbit coupling or phonons, as the bare bands' conductivity masses, averaged over each edge's carriers at 300 K", "program": "The DFT code and BoltzTraP2 26.3.1"}, "notes": ["A carrier's mass is the harmonic mean over directions.", "The distance to the next band is the least at one k-point, among the states within 0.1 eV of the edge.", "Spin–orbit coupling on its heavy atoms can change the masses markedly.", "Coordinates of k are in the reciprocal axes of the conventional cell.", "The remaining notes are on the crystal's structure and ground state.", "The gap in r²SCAN is typically 20 to 30% too narrow, by our tests.", "With spin–orbit coupling a gap in r²SCAN is usually too narrow, so it needn't be nearer the real one than the gap without."], "caution": "Some of these results are doubtful; see the notes after them.", "structure": {"cell": {"a": 6.94, "b": 7.408, "c": 7.652, "alpha": 81.05, "beta": 72.29, "gamma": 85.02}, "sites": [["Tl", "2i", 0.3945, 0.7758, 0.1995], ["Zn", "1a", 0, 0, 0], ["H", "2i", 0.1223, 0.1839, 0.6484], ["H", "2i", 0.1108, 0.3203, 0.7909], ["H", "2i", 0.2369, 0.4587, 0.0387], ["H", "2i", 0.4375, 0.2331, 0.4189], ["P", "2i", 0.163, 0.2288, 0.2602], ["P", "2i", 0.2521, 0.6944, 0.7456], ["O", "2i", 0.0497, 0.2122, 0.7735], ["O", "2i", 0.0755, 0.7376, 0.6457], ["O", "2i", 0.1937, 0.1078, 0.1118], ["O", "2i", 0.247, 0.1558, 0.4175], ["O", "2i", 0.2506, 0.4206, 0.1697], ["O", "2i", 0.2276, 0.5007, 0.8441], ["O", "2i", 0.2466, 0.8384, 0.8656], ["O", "2i", 0.4398, 0.7072, 0.5704]], "relaxed_in": "r²SCAN", "starting_structure": "a calculated one from the Materials Project"}, "values": {"electron_mass_mₑ": 1.1, "electron_masses_by_direction_mₑ": {"at 11° from [11−1]": 0.82, "at 22° from [1−1−1]": 1.1, "at 8° from [101]": 1.6}, "electron_density_of_states_mass_mₑ": 1.6, "effective_density_of_conduction_states_at_300_K_per_cm3": 5.1e+19, "conduction_bottom_at": "near k = (−0.01, 0.42, 0.45)", "distance_to_the_next_conduction_band_eV": 0.0, "hole_mass_mₑ": 5.1, "hole_masses_by_direction_mₑ": {"at 8° from b": 2.3, "at 11° from [10−1]": 9.3, "at 15° from [101]": 21}, "hole_density_of_states_mass_mₑ": 8.4, "effective_density_of_valence_states_at_300_K_per_cm3": 6.1e+20, "valence_top_at": "near k = (−0.33, 0.47, 0.07)", "distance_to_the_next_valence_band_eV": 0.07}, "ground_state": {"method": "r²SCAN", "program": "dft", "energy_above_hull_meV_per_atom": 0, "magnetic_order": "none"}, "notes_on_the_results": {"on_the_method": {"known_error": "We have no test on bands as narrow as its holes', whose masses depend strongly on the functional, and whose real carriers often hop as small polarons."}}, "run_times": {"this_property": ["r²SCAN single point with band energies, 6 runs (31 atoms, 36 k-points): from 9 s (bands at 2 k-points) to 29 s (bands at 320 k-points) on 16 vCPUs (AMD EPYC), summing to 2.1 min.", "BoltzTraP2, band interpolation and Boltzmann transport (31 atoms, 8 bands, 560 irreducible k-points): 9 s on 4 vCPUs (AMD EPYC).", "Together these used 35 vCPU-minutes."]}}